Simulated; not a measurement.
{"formula": "AgCuS", "space_group": "Cmcm", "property": "lattice thermal conductivity", "of": {"temperature_K": 300}, "method": {"name": "the phonons' Boltzmann equation with three-phonon, four-phonon and isotope scattering, and wave-like tunnelling between branches, on forces from r²SCAN", "program": "The DFT code, phono3py 4.13 and FourPhonon 1.3, with our own scripts for the force constants", "known_error": "In our tests near 300 K, some in PBEsol, crystals that were too anharmonic for this method or had imaginary modes came out at 0.3 to 4 times the measured value."}, "notes": ["Wavevectors q are in the reciprocal axes of the conventional cell.", "The remaining notes are on the crystal's structure and ground state.", "r²SCAN puts Cu's and Ag's filled d levels too high, so such a compound's gap is typically 0.6 to 1.1 eV too narrow, and can close."], "caution": "Some of these results are doubtful; see the notes after them.", "values": {"conductivity_W_per_m_K": null}, "structure": {"cell": {"a": 3.93, "b": 6.766, "c": 8.273}, "sites": [["Ag", "4a", 0, 0, 0], ["Cu", "4c", 0, 0.4709, 0.25], ["S", "4c", 0, 0.8071, 0.25]], "relaxed_in": "r²SCAN", "starting_structure": "a measured one from the Crystallography Open Database"}, "measured": ["The measured thermal conductivity of the lattice is about 0.5 W/(m K), over a range that takes in superionic phases above 361 K, from 300 to 550 K (quoted by Guin and Biswas, Physical Chemistry Chemical Physics, 2015).", "Defects scatter too, so a real sample's value tends to lie below a perfect crystal's."], "ground_state": {"method": "r²SCAN", "program": "dft", "energy_above_hull_meV_per_atom": 17, "magnetic_order": "none"}, "notes_on_the_results": {"notes": ["The conductivity isn't settled, since at 300 K the calculated widths of its phonons are on average 10.9% of their frequencies, and we trust this perturbation theory only up to 8%. Without four-phonon scattering, whose calculated rates are unsure once they are so high, the mean width would be 7.0%. The fitted force constants give no imaginary phonon.", "The solution itself came to 0.87 W/(m K), as a mean over directions. That and the figures below may be far off, and count as no values. In our tests, crystals that were too anharmonic mostly came out at 0.4 to 0.9 times their measured conductivities, but CuI at 4 times. The force constants were fitted to the forces in 156 randomly displaced supercells, with Born charges found by perturbation theory with r²SCAN.", "By direction, the solution came to 0.77 W/(m K) along a, 0.84 along b and 1.01 along c.", "The heat capacity is 2.12 MJ/(m³ K). In displacements as large as classical thermal motion's, the cubic forces are 27% of the harmonic ones. The strongest bonds set that figure, which says little of a loosely held atom. Over all the modes, most of which carry little heat, the phonons' widths are on average 10.9% of their frequencies, and would be 7.0% without four-phonon scattering. Four-phonon collisions make 33% of the scattering of those that carry the heat.", "Half of the heat is carried by phonons below 43 cm⁻¹, and nine tenths below 281, in a spectrum that reaches 362 and whose widest gap runs from 167 to 233. Half is carried by free paths of over 1.8 nm, in modes that hold 5.3% of the heat capacity. Half is carried by phonons that are faster than 1.7 km/s, and half by those that live longer than 1.3 ps. These medians follow whichever modes still carry the heat, so more scattering can raise them.", "By frequency, in steps of 50 cm⁻¹ from zero, the shares of the heat are 52, 15, 16, 2, 1, 9 and 6%. By branch, counted from the lowest at each wavevector, the first 6 carry 16, 20, 13, 2, 6 and 2%, and the other 12 together 41%.", "These are the 8 modes with the largest shares of the heat on this mesh of 2,142 wavevectors, each with its number of equivalent wavevectors, its frequency, speed and lifetime, and their joint share: branch 2 at q = (0, 1/9, 0), ×2, 10 cm⁻¹, 1.7 km/s, 110 ps, 3.1%; branch 3 at q = (0, 1/9, 0), ×2, 22 cm⁻¹, 3.6 km/s, 23 ps, 2.8%; branch 3 at q = (0, 1/9, 1/7), ×4, 24 cm⁻¹, 3.1 km/s, 14 ps, 2.1%; branch 2 at q = (1/17, 0, 0), ×2, 9 cm⁻¹, 1.8 km/s, 76 ps, 1.9%; branch 3 at q = (1/17, 0, 0), ×2, 21 cm⁻¹, 3.8 km/s, 13 ps, 1.5%; branch 2 at q = (0, 1/9, 1/7), ×4, 16 cm⁻¹, 2.1 km/s, 18 ps, 1.4%; branch 1 at q = (1/17, 0, 1/7), ×4, 11 cm⁻¹, 1.6 km/s, 34 ps, 1.3%; branch 2 at q = (1/17, 1/9, 0), ×4, 13 cm⁻¹, 1.7 km/s, 28 ps, 1.2%. The modes nearest Γ also stand for the longer waves that the mesh misses, so their shares, and those of the lowest frequencies, depend on the mesh. The four-phonon rates are sampled at random, so the lifetime and share of a mode that is scattered mostly that way can be far off.", "It would be 48% higher without four-phonon scattering, the same with one isotope of each element, and 1% lower by relaxation times, which treat every collision as resisting the flow. Tunnelling between modes gives 17% of it, or 0.15 W/(m K), which is left out of the shares of the heat above. Our own correction for the longest sound waves, which phono3py's mesh samples poorly, gives 7% of the conductivity. In grains of 100 nm, whose walls scatter every phonon, it is 0.78 W/(m K), or 90% as much. That includes 0.15 W/(m K) of tunnelling, which was calculated again with the walls' scattering added to the modes' widths. Of the heat in those grains, tunnelling aside, half is carried below 65 cm⁻¹ and nine tenths below 287, and the lowest three branches carry 42%. With tunnelling, the conductivity within such a grain is 0.69 W/(m K) along a, 0.69 along b and 0.95 along c. Tunnelling isn't calculated again for the mean values without four-phonon scattering and with one isotope of each element, but is held at 0.15 W/(m K).", "By the fitted force constants, the lowest optical mode at Γ is 34 cm⁻¹, moving the atoms mostly along b, with 96% of its kinetic energy on Ag; and the lowest mode of the waves that double the cell, at q = (1/2, 1/2, 0), is 20 cm⁻¹, with 85% of its kinetic energy on Ag. Under 40 cm⁻¹ the fit can be off by tens of cm⁻¹, and can hide a weak instability. A mode can be low because its atoms are heavy, so these shares needn't show which atom is held most loosely.", "At 300 K its phonons are strongly damped. Heat then also shifts their frequencies, which is left out, and can change the value by a third or more.", "A separate calculation of its harmonic spectrum, by frozen waves, found no imaginary mode at its own wavevectors."]}, "run_times": {"this_property": ["Drawing of randomly displaced supercells: 1 s on 4 vCPUs (Intel Xeon).", "r²SCAN single point, 148 runs: from 12 s (18 atoms, 63 k-points) to 52 s (30 atoms, 80 k-points) on 16 vCPUs, summing to 55 min.", "r²SCAN single point, 12 runs (18 atoms): from 26 s to 40 s (both of those: 48 k-points) on 4 vCPUs (AMD EPYC), summing to 6.4 min.", "r²SCAN DFPT permittivity and Born charges with their ground state (6 atoms, 384 k-points, further k-points of its own for the field's response): 44 s on 16 vCPUs (AMD EPYC).", "phono3py and FourPhonon, phonon Boltzmann transport with three-phonon scattering and randomly sampled four-phonon processes, after a fit of force constants to given forces (6 atoms, 2,142 three-phonon q-points): 5.3 min on 16 vCPUs (AMD EPYC).", "Together these used 17 vCPU-hours."]}}